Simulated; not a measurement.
{"formula": "KY2CuS4", "space_group": "Cmcm", "property": "surface energy and band edges", "of": {"face": "(0 0 1)", "termination": "half a plane of KCuS, with S at 1.89 Å beneath it as cut"}, "method": {"name": "r²SCAN on a slab, with HSE06 for the band edges that are marked so", "program": "dft", "known_error": "In our tests on ten faces, ionisation energies were on average 0.4 eV off in HSE06 and 0.8 in r²SCAN, and up to 1.1 and 1.7 too low (MgO), and seven faces' affinities 0.3 and 0.4 eV off on average, and up to 0.9 and 1.2; the surface energy is untested."}, "notes": ["The band edges are the crystal's own, and leave out the face's states in the gap.", "The cut leaves half of one plane on each side, and a face that ends in a whole plane can have very different values.", "The cut breaks 11.3 K–S (3.23 to 3.72 Å), 3.8 Cu–S (2.32 Å) and 3.8 Y–S (2.71 Å) bonds per nm², besides 7.5 Y–Cu (3.26 Å) contacts, for the two new faces together.", "The slab is bare and stoichiometric. A learned potential (PET-OMat) chose its cut and starting positions, from which r²SCAN relaxed it, with its middle held. A reconstruction may have been missed.", "The remaining notes are on the crystal's structure and ground state.", "r²SCAN puts Cu's and Ag's filled d levels too high, so such a compound's gap is typically 0.6 to 1.1 eV too narrow, and can close."], "structure": {"cell": {"a": 3.951, "b": 13.459, "c": 13.687}, "sites": [["K", "4c", 0, 0.1089, 0.25], ["Y", "8f", 0, 0.3655, 0.0627], ["Cu", "4c", 0, 0.8371, 0.25], ["S", "4a", 0, 0, 0], ["S", "4c", 0, 0.4304, 0.25], ["S", "8f", 0, 0.2631, 0.6117]], "relaxed_in": "r²SCAN", "starting_structure": "a measured one from the Crystallography Open Database", "slab": {"atoms": 64, "thickness_A": 27.4, "surface_cell": {"a": 3.95, "b": 13.46, "gamma": 90.0}}}, "values": {"surface_energy_J_per_m2": 0.57, "ionisation_energy_eV": 4.63, "electron_affinity_eV": 3.44, "ionisation_energy_hse06_eV": 5.27, "electron_affinity_hse06_eV": 3.33, "gap_at_face_eV": 0.7, "filled_surface_states_above_valence_top_eV": 0.48, "tensile_surface_stress_averaged_over_directions_N_per_m": 0.1, "outer_atoms_move_out_from_slab_middle_A": {"Cu": -0.24, "S": 0.06, "K": -0.32}}, "ground_state": {"method": "r²SCAN", "program": "dft", "energy_above_hull_meV_per_atom": 0, "magnetic_order": "none"}, "notes_on_the_results": {"notes": ["Another cut of this face gives 0.55 J/m², as the mean of its two sides."]}, "run_times": {"this_property": ["The learned potential PET-OMat, first guess at the structure, which DFT may not use (16 atoms): 11 s on 4 vCPUs (AMD EPYC).", "The learned potential PET-OMat, screening and relaxations of candidate slabs, 3 runs (at most 128 atoms): from 44 s (1 face) to 6.6 min (14 faces) on 16 vCPUs, summing to 8.3 min.", "r²SCAN single point, 11 runs: from 16 s (32 atoms, 18 k-points, cell with vacuum) to 90 s (144 atoms, 4 k-points, cell with vacuum) on 16 vCPUs, summing to 6.8 min.", "r²SCAN single point, 6 runs: from 8 s (16 atoms, 8 k-points, cell with vacuum) to 38 s (32 atoms, 10 k-points, cell with vacuum) on 4 vCPUs (AMD EPYC), summing to 2.2 min.", "r²SCAN relaxation in a fixed cell, 8 runs (cell with vacuum): from 10 s (16 atoms, 15 k-points, 5 steps) to 2.0 min (144 atoms, 4 k-points, 7 steps) on 16 vCPUs, summing to 7.0 min.", "r²SCAN single point with band energies, 4 runs (cell with vacuum): from 53 s (32 atoms, 18 k-points, bands at 32 k-points) to 2.9 min (144 atoms, 4 k-points, bands at 12 k-points) on 16 vCPUs (AMD EPYC), summing to 8.2 min.", "r²SCAN single point with band energies, 2 runs (16 atoms, bands at 1 k-point): 11 s (24 k-points) and 15 s (40 k-points) on 4 vCPUs (AMD EPYC).", "HSE06 single point, 5 runs: from 17 s (16 atoms, 8 k-points, cell with vacuum) to 1.9 min (32 atoms, 10 k-points, cell with vacuum) on 16 vCPUs (AMD EPYC), summing to 5.1 min.", "Together these used 9.6 vCPU-hours.", "These runs were for 4 cuts of its faces together."]}}